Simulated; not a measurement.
{"material": "amorphous Fe₆₂B₃₃Ni₅", "nominal_atomic_percent": {"B": 33.0, "Fe": 62.0, "Ni": 5.0}, "how_its_cells_were_made": "The learned potential PET-OMat-S 1.0 cooled 4 melts of about 100 atoms (starting temperature 2400 to 2500 K) at 66 to 68 K/ps, with its pressure corrected to DFT's, to 45% of their starting temperature, and then to 300 K in a few ps. VASP, in r²SCAN at one k-point, with collinear spin from a ferromagnetic start, then relaxed each glass's atoms and volume at 0 K. So fast a quench leaves more disorder than a real glass has, and the composition may really crystallise or unmix.", "cell": "Number 4 of 4. One cell's values scatter about the glass's.", "atoms_in_the_cell": {"B": 34, "Fe": 63, "Ni": 5}, "structure": {"method": "A learned potential's quench, relaxed in r²SCAN by VASP.", "cubic_cell_side_angstrom": 9.925, "positions_angstrom": {"B": [[0.19, 3.21, 1.11], [9.03, 0.47, 9.34], [2.99, 1.21, 9.83], [1.28, 6.15, 5.51], [8.09, 6.76, 4.36], [4.34, 4.68, 7.41], [1.26, 8.54, 7.36], [1.77, 8.15, 0.5], [6.02, 0.68, 8.14], [9.36, 3.23, 7.61], [7.18, 2.69, 1.32], [0.84, 4.12, 8.03], [6.68, 5.27, 2.75], [0.57, 0.91, 5.31], [2.71, 8.53, 4.22], [8.84, 0.38, 5.95], [9.08, 8.03, 3.59], [2.93, 4.27, 0.88], [7.08, 2.64, 5.65], [4.2, 7.84, 4.94], [4.89, 9.62, 2.14], [8.63, 5.35, 0.5], [5.56, 6.61, 0.25], [1.98, 1.22, 8.35], [8.06, 7.29, 7.85], [3.77, 4.99, 5.6], [4.34, 1.09, 5.87], [5.92, 8.08, 5.3], [3.4, 1.78, 4.58], [9.63, 3.99, 4.12], [5.75, 1.85, 6.67], [0.69, 0.48, 2.21], [2.35, 2.58, 3.43], [6.05, 6.72, 2.02]], "Fe": [[4.86, 9.19, 6.7], [1.06, 4.69, 0.03], [6.83, 0.37, 5.26], [9.91, 7.07, 6.79], [1.08, 8.36, 2.63], [9.76, 8.29, 8.96], [4.72, 6.64, 6.63], [9.12, 5.56, 8.44], [4.86, 0.33, 0.13], [2.41, 0.32, 6.29], [1.42, 4.41, 2.5], [6.21, 5.6, 8.32], [0.13, 6.78, 0.97], [0.13, 6.06, 3.81], [7.18, 6.36, 6.2], [0.99, 0.17, 0.2], [4.06, 1.29, 7.99], [2.88, 9.6, 1.56], [7.76, 9.32, 7.89], [2.76, 6.35, 4.08], [4.61, 2.91, 0.66], [3.67, 3.01, 6.29], [2.59, 7.6, 6.25], [9.15, 2.43, 5.61], [7.67, 7.1, 9.84], [9.09, 0.18, 3.78], [3.94, 5.43, 9.32], [2.81, 3.28, 8.81], [0.23, 0.34, 7.5], [6.54, 0.89, 2.36], [5.64, 3.2, 8.36], [6.58, 4.8, 0.69], [5.42, 6.07, 4.22], [2.3, 5.22, 7.11], [5.71, 8.1, 8.59], [4.07, 1.6, 2.53], [2.77, 9.16, 8.64], [1.85, 6.83, 8.81], [8.25, 3.45, 9.58], [7.64, 4.06, 7.03], [2.02, 2.33, 1.34], [0.38, 2.29, 9.16], [6.9, 8.48, 3.4], [8.2, 8.37, 5.66], [4.47, 5.34, 1.86], [7.85, 2.34, 3.6], [5.94, 3.46, 2.72], [5.7, 4.27, 5.83], [7.14, 1.02, 9.89], [4.51, 9.76, 4.21], [5.48, 2.16, 4.54], [9.03, 1.57, 1.36], [8.68, 4.15, 2.16], [7.83, 1.71, 7.58], [8.75, 9.07, 1.45], [0.72, 8.65, 5.11], [9.76, 4.74, 6.16], [3.87, 3.91, 3.83], [4.25, 7.75, 2.76], [1.39, 2.51, 6.79], [2.39, 6.34, 1.52], [8.11, 6.6, 2.27], [6.29, 8.53, 1.09]], "Ni": [[7.78, 4.79, 4.41], [1.7, 4.12, 4.86], [0.39, 2.31, 3.35], [3.91, 7.75, 0.28], [1.98, 0.5, 3.81]]}}, "density": {"method": "The volume that VASP's r²SCAN gave after the learned potential's quench.", "known_error": "Against 31 measured amorphous metals it was 3% high on average, and its root-mean-square error in a change was 9%.", "g_per_cm3": 7.1}}